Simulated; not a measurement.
{"material": "amorphous Si₁O₁.₇₁N₀.₁₉ on SiGe₃", "family": "amorphous insulators on silicon, germanium and other cubic channels", "design": {"channel": "SiGe3", "host": "Si", "guest": null, "share": 0.1, "nitrogen": 0.1}, "what": "one periodic stack of amorphous Si₁O₁.₇₁N₀.₁₉ and SiGe₃(001), with two interfaces", "formula": "Ge64N10O97Si72", "method": "A stack is periodic, with two abrupt interfaces on SiGe₃(001), and has no native oxide, interlayer, hydrogen or fixed charge. The insulator has just enough extra anions to take the electrons of the faces' cut bonds. The channel is an unstrained, ordered cell of eight atoms, and not a random alloy. The insulator was melted and quenched between the faces by the learned potential PET-MAD, with every mass set to 25 u, under restraints that keep the channel whole, its back bonds free of anions, the anions apart and the film unpolarised. Then r²SCAN relaxed it for up to about eight steps at one k-point, with the channel's inner planes held, and lined up the two sides by the potentials at their atoms. The insulator's edges are medians over 6 cells of the glass alone, which PET-MAD quenched and r²SCAN relaxed. They are from PBE0 with 1/ε∞ of exact exchange, in one snapshot of PET-MAD's zero-point and 300 K vibrations. The channel's edges are HSE06's at r²SCAN's lattice, with the valence edge raised as spin–orbit coupling raises r²SCAN's. The code is our DFT code, but for the channel's lattice and spin–orbit shift and the glass's ε∞, which are VASP's.", "check_against_measurements": {"summary": "This method failed its check, against internal photoemission from one group on 12 channels and photoemission from seven groups on silicon. Between channels, a change in the insulator's conduction edge over the channel's valence edge was 0.68 eV off (root mean square), where 0.5 was allowed and predicting no change gives 0.70. A change of insulator was 0.69 eV off for electrons, against 0.64, and 0.87 for holes, against 0.92. Without silica, both were about twice as far off as predicting no change. Against internal photoemission, the conduction edges of insulators other than silica lay 0.5 eV too low on silicon, on average, and 0.5 eV too high on germanium. Barriers for holes were 0.7 eV too high on average, and Al₂O₃'s and HfO₂'s on silicon 0.9 to 2.3 eV too high. Nine of the alloy channels weren't compared, SiGe among them. The channel's gap, which the barrier for electrons subtracts, is unchecked, as are the density, the permittivity and the bonds.", "properties": {}}, "caveats": ["The potential feels no long-range field, and it sets where the ions near the interface end up, and so the interface's dipole. Melting eight pairs again in r²SCAN moved their mean barriers by up to 0.7 eV, and the standard errors leave that out.", "A stack has a gap if r²SCAN gives it over 0.3 eV at its one k-point. The others are averaged in, and the mean is unsound if they are the majority.", "By our own rule, a cell is partly crystallised if its cations' strongest Bragg peak is over half a perfect crystal's. Glassy ones have 0.15 to 0.4 of it, and some lie between.", "The hybrid's gaps of these glasses can miss those of real films by about 2 eV either way. Silica's is 9.9 eV against a measured 8.9 (Afanas'ev and Stesmans, 2000)."], "this_stack": {"electron_barrier_ev": null, "hole_barrier_ev": null, "r2scan_gap_at_one_k_point_ev": 0.019}, "mean_of_all_stacks": {"electron_barrier_ev": null, "hole_barrier_ev": null, "percent_with_a_gap": 30.0}, "partly_crystallised": false, "strongest_bragg_peak_of_the_cations": 0.237, "mean_atom_of_the_channel_faces": {"bonds_to_insulator_anions": 1.812, "bonds_to_insulator_cations": 0.188, "bonds_along_the_face": 0.0, "share_with_under_four_bonds": 0.188}, "largest_force_left_ev_angstrom": 0.065, "quench_ps": 13.8, "structure_from_learned_potential": {"lattice_angstrom": [[11.229, 0.0, 0.0], [0.0, 11.229, 0.0], [0.0, 0.0, 32.656]], "sites_fractional": [["Ge", 0.0192, 0.0131, 0.4329], ["Ge", 0.2278, 0.2369, 0.4288], ["Ge", 0.0032, 0.4815, 0.4283], ["Ge", 0.2512, 0.7942, 0.4341], ["Ge", 0.4831, 0.9791, 0.4223], ["Ge", 0.7741, 0.293, 0.4293], ["Ge", 0.5055, 0.5084, 0.4194], ["Ge", 0.7122, 0.7231, 0.4389], ["Ge", 0.3747, 0.1297, 0.3851], ["Ge", 0.3525, 0.6337, 0.3894], ["Ge", 0.8702, 0.1229, 0.3918], ["Ge", 0.8771, 0.6322, 0.3939], ["Si", 0.1238, 0.37, 0.3822], ["Si", 0.128, 0.8908, 0.3836], ["Si", 0.6361, 0.3834, 0.3811], ["Si", 0.6292, 0.8653, 0.387], ["Si", 0.2527, 0.004, 0.3422], ["Si", 0.2468, 0.4991, 0.3442], ["Si", 0.7488, 0.9977, 0.3467], ["Si", 0.7596, 0.5115, 0.3441], ["Ge", 0.9939, 0.2431, 0.3443], ["Ge", 0.0018, 0.755, 0.3467], ["Ge", 0.5052, 0.2545, 0.3437], ["Ge", 0.4975, 0.7465, 0.3452], ["Ge", 0.1264, 0.1236, 0.3009], ["Ge", 0.3736, 0.3764, 0.3009], ["Ge", 0.1264, 0.6236, 0.3009], ["Ge", 0.3736, 0.8764, 0.3009], ["Ge", 0.6264, 0.1236, 0.3009], ["Ge", 0.8736, 0.3764, 0.3009], ["Ge", 0.6264, 0.6236, 0.3009], ["Ge", 0.8736, 0.8764, 0.3009], ["Ge", 0.0014, 0.9986, 0.2569], ["Ge", 0.2486, 0.2514, 0.2569], ["Ge", 0.0014, 0.4986, 0.2569], ["Ge", 0.2486, 0.7514, 0.2569], ["Ge", 0.5014, 0.9986, 0.2569], ["Ge", 0.7486, 0.2514, 0.2569], ["Ge", 0.5014, 0.4986, 0.2569], ["Ge", 0.7486, 0.7514, 0.2569], ["Ge", 0.3736, 0.1236, 0.214], ["Ge", 0.3736, 0.6236, 0.214], ["Ge", 0.8736, 0.1236, 0.214], ["Ge", 0.8736, 0.6236, 0.214], ["Si", 0.1264, 0.3764, 0.2139], ["Si", 0.1264, 0.8764, 0.2139], ["Si", 0.6264, 0.3764, 0.2139], ["Si", 0.6264, 0.8764, 0.2139], ["Si", 0.2486, 0.9986, 0.1719], ["Si", 0.2486, 0.4986, 0.1719], ["Si", 0.7486, 0.9986, 0.1719], ["Si", 0.7486, 0.4986, 0.1719], ["Ge", 0.0014, 0.2514, 0.1719], ["Ge", 0.0014, 0.7514, 0.1719], ["Ge", 0.5014, 0.2514, 0.1719], ["Ge", 0.5014, 0.7514, 0.1719], ["Ge", 0.1264, 0.1236, 0.1289], ["Ge", 0.3736, 0.3764, 0.1289], ["Ge", 0.1264, 0.6236, 0.1289], ["Ge", 0.3736, 0.8764, 0.1289], ["Ge", 0.6264, 0.1236, 0.1289], ["Ge", 0.8736, 0.3764, 0.1289], ["Ge", 0.6264, 0.6236, 0.1289], ["Ge", 0.8736, 0.8764, 0.1289], ["Ge", 0.0078, 0.9965, 0.0858], ["Ge", 0.2501, 0.2449, 0.084], ["Ge", 0.0068, 0.4951, 0.0835], ["Ge", 0.2474, 0.7492, 0.0853], ["Ge", 0.5064, 0.9997, 0.0855], ["Ge", 0.7372, 0.2619, 0.0847], ["Ge", 0.5067, 0.497, 0.0832], ["Ge", 0.7522, 0.7453, 0.0841], ["Ge", 0.379, 0.1185, 0.0418], ["Ge", 0.3668, 0.6145, 0.0438], ["Ge", 0.8682, 0.1258, 0.0513], ["Ge", 0.89, 0.63, 0.0405], ["Si", 0.1258, 0.3627, 0.0393], ["Si", 0.1297, 0.8717, 0.0416], ["Si", 0.6314, 0.3885, 0.0343], ["Si", 0.6241, 0.8705, 0.0432], ["Si", 0.2802, 0.9661, 0.001], ["Si", 0.255, 0.4835, 0.9998], ["Si", 0.7666, 0.9885, 0.0099], ["Si", 0.7985, 0.4879, 0.9948], ["Ge", 0.9722, 0.2453, 0.0], ["Ge", 0.9974, 0.7716, 0.9911], ["Ge", 0.469, 0.278, 0.9971], ["Ge", 0.4739, 0.7635, 0.0031], ["Si", 0.6092, 0.7474, 0.5276], ["O", 0.5196, 0.9631, 0.9247], ["O", 0.3994, 0.1309, 0.8903], ["O", 0.9783, 0.3549, 0.7562], ["O", 0.5382, 0.2792, 0.6861], ["O", 0.8268, 0.7488, 0.8333], ["Si", 0.0006, 0.4807, 0.8703], ["O", 0.5799, 0.1754, 0.5348], ["O", 0.9667, 0.0973, 0.7406], ["Si", 0.2474, 0.3257, 0.6885], ["O", 0.2064, 0.3615, 0.5036], ["N", 0.364, 0.3982, 0.9747], ["O", 0.8831, 0.6043, 0.7671], ["O", 0.8207, 0.7813, 0.9102], ["O", 0.2163, 0.0699, 0.9747], ["O", 0.4559, 0.0552, 0.6683], ["Si", 0.453, 0.8372, 0.9291], ["Si", 0.856, 0.9559, 0.6468], ["O", 0.816, 0.4158, 0.807], ["O", 0.4949, 0.8295, 0.5182], ["Si", 0.4272, 0.7427, 0.6581], ["Si", 0.5361, 0.6129, 0.7949], ["O", 0.4789, 0.5175, 0.7617], ["O", 0.1894, 0.9449, 0.5152], ["N", 0.9907, 0.1328, 0.9568], ["O", 0.5338, 0.5311, 0.8366], ["O", 0.2886, 0.4328, 0.7195], ["O", 0.4531, 0.733, 0.7077], ["O", 0.3109, 0.0623, 0.6004], ["Si", 0.3372, 0.7581, 0.8423], ["Si", 0.0457, 0.2287, 0.7395], ["N", 0.3346, 0.6262, 0.6423], ["O", 0.9325, 0.8906, 0.612], ["Si", 0.4535, 0.5114, 0.5323], ["Si", 0.8085, 0.3294, 0.8466], ["O", 0.1164, 0.5317, 0.4623], ["Si", 0.8573, 0.8614, 0.8676], ["Si", 0.2849, 0.1971, 0.792], ["O", 0.5861, 0.0857, 0.8156], ["O", 0.1338, 0.3597, 0.5803], ["O", 0.3451, 0.5445, 0.4993], ["O", 0.6804, 0.6155, 0.8857], ["O", 0.068, 0.8799, 0.7438], ["O", 0.2391, 0.8671, 0.8468], ["O", 0.1841, 0.2099, 0.914], ["O", 0.551, 0.6167, 0.5362], ["Si", 0.8035, 0.1989, 0.6202], ["O", 0.2834, 0.8386, 0.7438], ["O", 0.9332, 0.3517, 0.872], ["O", 0.1641, 0.7508, 0.4765], ["Si", 0.6105, 0.4952, 0.8765], ["O", 0.0266, 0.8009, 0.5437], ["O", 0.1449, 0.5625, 0.5433], ["O", 0.3835, 0.4833, 0.5749], ["Si", 0.8797, 0.0298, 0.9472], ["O", 0.1222, 0.9853, 0.5841], ["O", 0.9878, 0.2935, 0.5229], ["O", 0.6758, 0.7975, 0.568], ["O", 0.5199, 0.4528, 0.636], ["O", 0.2418, 0.221, 0.8384], ["Si", 0.9307, 0.4725, 0.7836], ["O", 0.8852, 0.3918, 0.4497], ["O", 0.7107, 0.7554, 0.4915], ["O", 0.9117, 0.5739, 0.8918], ["N", 0.5216, 0.9063, 0.7632], ["Si", 0.2957, 0.2284, 0.883], ["Si", 0.6983, 0.0839, 0.8461], ["N", 0.3685, 0.8933, 0.4513], ["O", 0.8894, 0.9837, 0.9028], ["Si", 0.2025, 0.5078, 0.5018], ["O", 0.1065, 0.5514, 0.6261], ["Si", 0.4977, 0.0445, 0.7791], ["Si", 0.3947, 0.4489, 0.9251], ["O", 0.5296, 0.3971, 0.5158], ["O", 0.7759, 0.5764, 0.9564], ["O", 0.7536, 0.3479, 0.5397], ["Si", 0.0792, 0.4939, 0.5815], ["Si", 0.4599, 0.1655, 0.699], ["Si", 0.9413, 0.9434, 0.7369], ["O", 0.2929, 0.3811, 0.6446], ["O", 0.9061, 0.2642, 0.5951], ["O", 0.381, 0.299, 0.7781], ["O", 0.3225, 0.2083, 0.7014], ["O", 0.1674, 0.5719, 0.972], ["Si", 0.2367, 0.0323, 0.5548], ["Si", 0.1693, 0.58, 0.8073], ["Si", 0.1301, 0.8571, 0.8802], ["Si", 0.8912, 0.3485, 0.5553], ["N", 0.5339, 0.9808, 0.5969], ["N", 0.3623, 0.862, 0.9747], ["Si", 0.8058, 0.7235, 0.7853], ["Si", 0.6234, 0.8602, 0.609], ["O", 0.2645, 0.4809, 0.7954], ["Si", 0.4219, 0.8051, 0.7504], ["Si", 0.055, 0.862, 0.5882], ["O", 0.4139, 0.7823, 0.885], ["Si", 0.0854, 0.8551, 0.5018], ["O", 0.0041, 0.851, 0.8582], ["O", 0.6051, 0.6047, 0.4442], ["O", 0.643, 0.1247, 0.8904], ["O", 0.695, 0.3797, 0.872], ["O", 0.1421, 0.6693, 0.7698], ["Si", 0.578, 0.3208, 0.6413], ["O", 0.9039, 0.9167, 0.6908], ["Si", 0.1868, 0.6033, 0.922], ["O", 0.374, 0.0267, 0.5308], ["Si", 0.5828, 0.1195, 0.5808], ["O", 0.1088, 0.2801, 0.6965], ["Si", 0.1283, 0.2856, 0.5373], ["O", 0.6646, 0.6701, 0.782], ["O", 0.7219, 0.3066, 0.6394], ["O", 0.5509, 0.754, 0.6329], ["O", 0.1355, 0.9748, 0.9096], ["Si", 0.1823, 0.6661, 0.6436], ["O", 0.7496, 0.0685, 0.9676], ["O", 0.7234, 0.9052, 0.6406], ["O", 0.6754, 0.2641, 0.4696], ["O", 0.5262, 0.1287, 0.7404], ["O", 0.5354, 0.7376, 0.9531], ["N", 0.4267, 0.7268, 0.7991], ["O", 0.5369, 0.022, 0.4713], ["O", 0.1514, 0.7066, 0.6908], ["O", 0.1187, 0.4956, 0.8986], ["Si", 0.3802, 0.4856, 0.6252], ["Si", 0.435, 0.9451, 0.4974], ["Si", 0.406, 0.9925, 0.6269], ["O", 0.1591, 0.1984, 0.7684], ["O", 0.5206, 0.1934, 0.9549], ["O", 0.7247, 0.1175, 0.5898], ["O", 0.8469, 0.8518, 0.7625], ["O", 0.1189, 0.1377, 0.4464], ["N", 0.9785, 0.9104, 0.4702], ["Si", 0.3596, 0.4345, 0.7626], ["O", 0.7613, 0.9553, 0.8454], ["O", 0.2412, 0.6468, 0.8448], ["O", 0.5235, 0.2278, 0.608], ["Si", 0.1587, 0.7721, 0.7352], ["O", 0.8606, 0.1015, 0.6505], ["O", 0.5341, 0.4662, 0.9176], ["Si", 0.6351, 0.2966, 0.5158], ["O", 0.1888, 0.1619, 0.5402], ["O", 0.1506, 0.7401, 0.9118], ["Si", 0.1282, 0.0957, 0.9361], ["O", 0.3575, 0.8646, 0.6449], ["O", 0.1381, 0.7715, 0.6144], ["O", 0.9375, 0.4804, 0.57], ["O", 0.3291, 0.5766, 0.92], ["Si", 0.5218, 0.1054, 0.9153], ["O", 0.8777, 0.3699, 0.9838], ["O", 0.7925, 0.1909, 0.8359], ["O", 0.348, 0.3592, 0.8908], ["N", 0.038, 0.5113, 0.8207], ["O", 0.8841, 0.9176, 0.9866], ["Si", 0.7988, 0.6401, 0.9111], ["O", 0.3589, 0.074, 0.7919]]}, "structure_after_r2scan": {"lattice_angstrom": [[11.229, 0.0, 0.0], [0.0, 11.229, 0.0], [0.0, 0.0, 32.656]], "sites_fractional": [["Ge", 0.0114, 0.0088, 0.4325], ["Ge", 0.2116, 0.2332, 0.4262], ["Ge", 0.9967, 0.4839, 0.4258], ["Ge", 0.2457, 0.7973, 0.4348], ["Ge", 0.4805, 0.9784, 0.4219], ["Ge", 0.7715, 0.2924, 0.4292], ["Ge", 0.5098, 0.5205, 0.4131], ["Ge", 0.7118, 0.7305, 0.4373], ["Ge", 0.3737, 0.1318, 0.3869], ["Ge", 0.341, 0.6338, 0.3907], ["Ge", 0.8658, 0.122, 0.3918], ["Ge", 0.8747, 0.6374, 0.3938], ["Si", 0.1168, 0.3732, 0.3807], ["Si", 0.1257, 0.8913, 0.3835], ["Si", 0.636, 0.3817, 0.3802], ["Si", 0.6244, 0.8678, 0.386], ["Si", 0.2515, 0.0053, 0.3429], ["Si", 0.2459, 0.498, 0.3435], ["Si", 0.7472, 0.997, 0.3457], ["Si", 0.7595, 0.5127, 0.3439], ["Ge", 0.9919, 0.239, 0.3439], ["Ge", 0.0017, 0.7552, 0.3459], ["Ge", 0.5027, 0.2536, 0.3435], ["Ge", 0.4944, 0.7432, 0.3454], ["Ge", 0.1264, 0.1236, 0.3009], ["Ge", 0.3736, 0.3764, 0.3009], ["Ge", 0.1264, 0.6236, 0.3009], ["Ge", 0.3736, 0.8764, 0.3009], ["Ge", 0.6264, 0.1236, 0.3009], ["Ge", 0.8736, 0.3764, 0.3009], ["Ge", 0.6264, 0.6236, 0.3009], ["Ge", 0.8736, 0.8764, 0.3009], ["Ge", 0.0014, 0.9986, 0.2569], ["Ge", 0.2486, 0.2514, 0.2569], ["Ge", 0.0014, 0.4986, 0.2569], ["Ge", 0.2486, 0.7514, 0.2569], ["Ge", 0.5014, 0.9986, 0.2569], ["Ge", 0.7486, 0.2514, 0.2569], ["Ge", 0.5014, 0.4986, 0.2569], ["Ge", 0.7486, 0.7514, 0.2569], ["Ge", 0.3736, 0.1236, 0.214], ["Ge", 0.3736, 0.6236, 0.214], ["Ge", 0.8736, 0.1236, 0.214], ["Ge", 0.8736, 0.6236, 0.214], ["Si", 0.1264, 0.3764, 0.2139], ["Si", 0.1264, 0.8764, 0.2139], ["Si", 0.6264, 0.3764, 0.2139], ["Si", 0.6264, 0.8764, 0.2139], ["Si", 0.2486, 0.9986, 0.1719], ["Si", 0.2486, 0.4986, 0.1719], ["Si", 0.7486, 0.9986, 0.1719], ["Si", 0.7486, 0.4986, 0.1719], ["Ge", 0.0014, 0.2514, 0.1719], ["Ge", 0.0014, 0.7514, 0.1719], ["Ge", 0.5014, 0.2514, 0.1719], ["Ge", 0.5014, 0.7514, 0.1719], ["Ge", 0.1264, 0.1236, 0.1289], ["Ge", 0.3736, 0.3764, 0.1289], ["Ge", 0.1264, 0.6236, 0.1289], ["Ge", 0.3736, 0.8764, 0.1289], ["Ge", 0.6264, 0.1236, 0.1289], ["Ge", 0.8736, 0.3764, 0.1289], ["Ge", 0.6264, 0.6236, 0.1289], ["Ge", 0.8736, 0.8764, 0.1289], ["Ge", 0.0078, 0.996, 0.086], ["Ge", 0.2503, 0.2428, 0.0842], ["Ge", 0.0061, 0.4949, 0.0837], ["Ge", 0.2473, 0.7494, 0.0853], ["Ge", 0.5058, 0.0, 0.0858], ["Ge", 0.738, 0.2608, 0.0851], ["Ge", 0.5064, 0.4969, 0.0831], ["Ge", 0.7522, 0.7444, 0.0841], ["Ge", 0.3775, 0.1159, 0.0413], ["Ge", 0.3644, 0.6126, 0.0433], ["Ge", 0.8671, 0.1237, 0.051], ["Ge", 0.887, 0.6267, 0.0402], ["Si", 0.1235, 0.3593, 0.0397], ["Si", 0.1278, 0.871, 0.0413], ["Si", 0.6296, 0.3844, 0.0341], ["Si", 0.6209, 0.8684, 0.0431], ["Si", 0.2766, 0.9654, 0.0007], ["Si", 0.2533, 0.4781, 0.0005], ["Si", 0.7635, 0.9863, 0.0099], ["Si", 0.7946, 0.4823, 0.9956], ["Ge", 0.9699, 0.2425, 0.9997], ["Ge", 0.9944, 0.7694, 0.9914], ["Ge", 0.4683, 0.274, 0.9971], ["Ge", 0.4704, 0.7614, 0.003], ["Si", 0.6061, 0.741, 0.5263], ["O", 0.5143, 0.96, 0.9243], ["O", 0.3937, 0.1267, 0.8897], ["O", 0.9757, 0.3506, 0.7562], ["O", 0.528, 0.2759, 0.6853], ["O", 0.8235, 0.7417, 0.8344], ["Si", 0.9981, 0.4756, 0.8711], ["O", 0.5795, 0.1674, 0.534], ["O", 0.9648, 0.0926, 0.7412], ["Si", 0.2433, 0.3197, 0.6874], ["O", 0.1912, 0.3544, 0.4975], ["N", 0.3622, 0.3945, 0.9751], ["O", 0.8781, 0.5985, 0.7677], ["O", 0.8146, 0.7747, 0.9111], ["O", 0.2156, 0.0697, 0.9737], ["O", 0.4562, 0.0511, 0.6662], ["Si", 0.4476, 0.8343, 0.9292], ["Si", 0.8518, 0.9513, 0.648], ["O", 0.8131, 0.4082, 0.8071], ["O", 0.4921, 0.8231, 0.5166], ["Si", 0.4264, 0.7363, 0.6577], ["Si", 0.5335, 0.6079, 0.7955], ["O", 0.4754, 0.5147, 0.7617], ["O", 0.183, 0.9449, 0.5137], ["N", 0.9875, 0.1283, 0.9568], ["O", 0.5294, 0.526, 0.8369], ["O", 0.2912, 0.4255, 0.7176], ["O", 0.4536, 0.7275, 0.7071], ["O", 0.3072, 0.0531, 0.5994], ["Si", 0.3323, 0.7538, 0.8426], ["Si", 0.043, 0.2248, 0.7397], ["N", 0.332, 0.6218, 0.6413], ["O", 0.9343, 0.8862, 0.6147], ["Si", 0.4487, 0.504, 0.5309], ["Si", 0.8052, 0.3222, 0.8468], ["O", 0.1191, 0.5323, 0.4568], ["Si", 0.8529, 0.8548, 0.8689], ["Si", 0.283, 0.1944, 0.7918], ["O", 0.587, 0.0787, 0.8138], ["O", 0.1327, 0.3608, 0.5761], ["O", 0.3418, 0.5319, 0.4964], ["O", 0.6822, 0.6043, 0.8849], ["O", 0.0636, 0.874, 0.7415], ["O", 0.2328, 0.8609, 0.8469], ["O", 0.1769, 0.2039, 0.9123], ["O", 0.5467, 0.6097, 0.5325], ["Si", 0.7999, 0.1949, 0.6209], ["O", 0.2788, 0.8293, 0.7419], ["O", 0.9281, 0.3477, 0.8726], ["O", 0.1561, 0.7511, 0.4759], ["Si", 0.6073, 0.487, 0.8763], ["O", 0.0228, 0.8002, 0.5446], ["O", 0.1386, 0.5591, 0.5382], ["O", 0.3771, 0.4812, 0.5734], ["Si", 0.8767, 0.0256, 0.9475], ["O", 0.1138, 0.9886, 0.582], ["O", 0.98, 0.2823, 0.5229], ["O", 0.6723, 0.7885, 0.567], ["O", 0.5148, 0.4467, 0.6341], ["O", 0.2397, 0.2217, 0.8377], ["Si", 0.9271, 0.4669, 0.784], ["O", 0.8836, 0.3913, 0.4482], ["O", 0.7085, 0.7523, 0.4904], ["O", 0.9133, 0.5704, 0.8937], ["N", 0.5133, 0.9006, 0.7627], ["Si", 0.2907, 0.2252, 0.8828], ["Si", 0.6955, 0.0774, 0.8462], ["N", 0.3658, 0.8929, 0.4506], ["O", 0.8849, 0.9772, 0.9033], ["Si", 0.198, 0.5017, 0.4976], ["O", 0.1045, 0.5545, 0.6214], ["Si", 0.4938, 0.0407, 0.7788], ["Si", 0.3922, 0.4443, 0.9257], ["O", 0.5244, 0.3885, 0.5152], ["O", 0.7715, 0.5703, 0.957], ["O", 0.7494, 0.3434, 0.5393], ["Si", 0.0758, 0.494, 0.5777], ["Si", 0.4531, 0.1593, 0.6976], ["Si", 0.9365, 0.9392, 0.738], ["O", 0.2858, 0.3765, 0.6429], ["O", 0.9014, 0.2645, 0.5964], ["O", 0.3803, 0.2942, 0.7768], ["O", 0.315, 0.199, 0.699], ["O", 0.1657, 0.5635, 0.9719], ["Si", 0.2331, 0.0303, 0.5539], ["Si", 0.1645, 0.5744, 0.8066], ["Si", 0.1255, 0.8505, 0.8811], ["Si", 0.8864, 0.3433, 0.5554], ["N", 0.5315, 0.9734, 0.5952], ["N", 0.3576, 0.8596, 0.9745], ["Si", 0.8033, 0.7178, 0.7866], ["Si", 0.6208, 0.8528, 0.608], ["O", 0.2581, 0.4753, 0.793], ["Si", 0.4161, 0.7965, 0.7497], ["Si", 0.0538, 0.8626, 0.589], ["O", 0.41, 0.7792, 0.8847], ["Si", 0.0783, 0.854, 0.5023], ["O", 0.9996, 0.8441, 0.8591], ["O", 0.605, 0.611, 0.44], ["O", 0.6361, 0.1206, 0.8892], ["O", 0.6879, 0.3693, 0.8707], ["O", 0.1355, 0.663, 0.7689], ["Si", 0.5719, 0.3148, 0.6408], ["O", 0.8894, 0.9134, 0.6929], ["Si", 0.1846, 0.5957, 0.9224], ["O", 0.3697, 0.0221, 0.5294], ["Si", 0.5817, 0.1131, 0.5804], ["O", 0.1043, 0.277, 0.6961], ["Si", 0.1223, 0.2807, 0.5348], ["O", 0.6607, 0.6671, 0.7825], ["O", 0.7158, 0.2996, 0.6404], ["O", 0.5494, 0.7463, 0.632], ["O", 0.1318, 0.9672, 0.9107], ["Si", 0.1809, 0.6649, 0.642], ["O", 0.7464, 0.0651, 0.9675], ["O", 0.721, 0.8999, 0.6389], ["O", 0.6725, 0.2619, 0.469], ["O", 0.5198, 0.1198, 0.7387], ["O", 0.5308, 0.7348, 0.9527], ["N", 0.4236, 0.7233, 0.799], ["O", 0.5365, 0.0173, 0.471], ["O", 0.1451, 0.6999, 0.6892], ["O", 0.1184, 0.4881, 0.8984], ["Si", 0.375, 0.4805, 0.6241], ["Si", 0.434, 0.9409, 0.4969], ["Si", 0.4043, 0.9854, 0.6258], ["O", 0.1587, 0.1952, 0.7674], ["O", 0.5167, 0.1902, 0.9542], ["O", 0.7235, 0.1141, 0.5895], ["O", 0.8453, 0.8474, 0.7646], ["O", 0.1069, 0.1374, 0.446], ["N", 0.9706, 0.9082, 0.4704], ["Si", 0.3574, 0.4297, 0.7616], ["O", 0.7559, 0.9477, 0.8464], ["O", 0.2395, 0.6403, 0.8435], ["O", 0.5206, 0.2219, 0.6067], ["Si", 0.1527, 0.7646, 0.734], ["O", 0.8579, 0.097, 0.6506], ["O", 0.5315, 0.4597, 0.9176], ["Si", 0.6319, 0.2903, 0.5158], ["O", 0.1912, 0.1617, 0.5384], ["O", 0.1481, 0.7323, 0.9117], ["Si", 0.124, 0.0907, 0.9358], ["O", 0.3579, 0.8588, 0.6449], ["O", 0.1444, 0.775, 0.6132], ["O", 0.9341, 0.4772, 0.5669], ["O", 0.3273, 0.5722, 0.9197], ["Si", 0.516, 0.1018, 0.9149], ["O", 0.8763, 0.3669, 0.9832], ["O", 0.7915, 0.183, 0.836], ["O", 0.3439, 0.3549, 0.8914], ["N", 0.0342, 0.5061, 0.8211], ["O", 0.8813, 0.9148, 0.987], ["Si", 0.7967, 0.6329, 0.9118], ["O", 0.3562, 0.0705, 0.792]]}, "definitions": "The barrier for holes is the channel's valence edge less the insulator's, and that for electrons is the insulator's conduction edge less the channel's. By our own rule, the glass's valence edge passes over one filled level for every 20 anions, which in oxides usually puts it 0.2 to 0.7 eV under the highest, and with nitrogen can put it further. Its conduction edge passes over up to as many empty levels that are spread over fewer than ten atoms.", "notes_on_the_results": {"why_null": "Most of this design's stacks have no gap, so charge can cross their interfaces and pin the line-up. The mean barriers are left null, as are those of each stack with no gap."}, "run_times": ["r²SCAN and HSE06 on the channel's crystal in our DFT code (8 atoms): 227 s on 16 vCPUs (AMD EPYC).", "melt, quench and vibrations of the glass with PET-MAD, 6 runs (119 atoms): 1,652 to 2,579 s each on 4 vCPUs (AMD EPYC).", "r²SCAN relaxation of the glass in our DFT code, 6 runs (119 atoms): 101 to 241 s each on 16 vCPUs (AMD EPYC, Intel Xeon).", "levels of the glass in our DFT code, once with HSE06 and twice with dielectric-dependent PBE0, 6 runs (119 atoms): 208 to 285 s each on 16 vCPUs (AMD EPYC).", "melt and quench of the insulator on the channel with PET-MAD, 10 runs (243 atoms): 519 to 1,297 s each on 16 vCPUs (AMD EPYC, Intel Xeon).", "r²SCAN relaxation of the stack in our DFT code, 10 runs (243 atoms): 213 to 541 s each on 16 vCPUs (AMD EPYC, Intel Xeon)."]}